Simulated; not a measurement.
{"formula": "Ti5MnAl2", "space_group": "I4/mmm", "property": "electric field gradients and quadrupole couplings", "method": {"name": "r²SCAN", "program": "dft", "known_error": "In our tests on 74 crystals, none a known magnet or with a U, 83 quadrupole couplings lay typically 10% from the measured ones, but small ones can be far off, and in four salts with nearly degenerate d orbitals Fe's Mössbauer splittings were mostly 1.6 to 3 times too large."}, "notes": ["The gradients are for atoms at rest. Vzz is the tensor's principal value of largest size. A coupling is the size of eQVzz/h, for the isotope's tabulated quadrupole moment Q (Stone, IAEA, INDC(NDS)-0833, 2021). A site's number counts its element's sites in the structure's order.", "The gradients are those of the magnetic state, whose order, uneven filling of the orbitals or slight distortion can give a site a gradient or an asymmetry that the structure's symmetry forbids. Where it makes a site's atoms differ, the largest is given. An NQR line leaves out the hyperfine field of that order, which would split it.", "The remaining notes are on the crystal's structure and ground state.", "r²SCAN can give a metal moments that are too large, or that the real one lacks, and can choose the wrong order."], "caution": "Some of these results are doubtful; see the notes after them.", "values": {"sites": {"Ti1": {"Vzz_1e21_V_per_m2": 0.82, "asymmetry": 0.0, "isotope": "49Ti", "quadrupole_coupling_size_MHz": 4.88, "highest_NQR_line_MHz": 1.04}, "Ti2": {"Vzz_1e21_V_per_m2": 1.28, "asymmetry": 0.69, "isotope": "49Ti", "quadrupole_coupling_size_MHz": 7.64, "highest_NQR_line_MHz": 1.56}, "Mn": {"Vzz_1e21_V_per_m2": 4.36, "asymmetry": 0.0, "isotope": "55Mn", "quadrupole_coupling_size_MHz": 34.8, "highest_NQR_line_MHz": 10.4}, "Al": {"Vzz_1e21_V_per_m2": -0.89, "asymmetry": 0.0, "Vzz_axis": "along c (along its bonds to Mn and Ti)", "isotope": "27Al", "quadrupole_coupling_size_MHz": 3.14, "highest_NQR_line_MHz": 0.943}}}, "structure": {"cell": {"a": 4.521, "c": 12.359}, "sites": [["Ti", "2a", 0, 0, 0], ["Ti", "8g", 0, 0.5, 0.1184], ["Mn", "2b", 0, 0, 0.5], ["Al", "4e", 0, 0, 0.2492]], "relaxed_in": "r²SCAN", "starting_structure": "a calculated one from the Alexandria database"}, "ground_state": {"method": "r²SCAN", "program": "dft", "energy_above_hull_meV_per_atom": 106, "magnetic_order": "ferrimagnetic"}, "notes_on_the_results": {"notes": ["By Löwdin's projections, Al's p orbital along the axis of Vzz holds 0.98 electrons, and the two across it 0.86 each on average. These counts move charge from anions to cations, so they compare only between sites with like neighbours, and to about 0.03 electron. In our tests an imbalance of under 0.2 electron followed the gradient poorly.", "At Ti1, Ti2 and Mn, a coarser mesh of k-points may change the gradient by up to a quarter, or by 0.04 × 10²¹ V/m² where it is small."]}, "run_times": {"this_property": ["r²SCAN single point with electric field gradients, 2 runs (8 atoms, spin-polarised): 64 s (1,600 k-points) and 1.8 min (3,200 k-points) on 16 vCPUs (Intel Xeon).", "r²SCAN single point (8 atoms, 784 k-points, spin-polarised): 86 s on 4 vCPUs (Intel Xeon).", "Together these used 52 vCPU-minutes."]}}